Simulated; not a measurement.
{"formula": "Mn4SiO4(TeO3)Cl2", "space_group": "P2_1/m", "property": "a calculation that gave no result", "of": {"calculation": "magnetocrystalline anisotropy", "settings": {"functional": "r2SCAN", "self-consistent": false}}, "method": {"name": "magnetocrystalline anisotropy, for the crystal as relaxed in r²SCAN+U+rVV10 (U = 1.7 eV on Mn)", "program": "dft"}, "notes": ["The remaining notes are on the crystal's structure and ground state.", "In our tests on oxides of divalent Mn or Ni, the gap in r²SCAN with a U was mostly too narrow, by up to 1.8 eV.", "r²SCAN+U+rVV10 can choose the wrong magnetic order, or give one to a crystal that really has none."], "caution": "The crystal's structure or ground state is in some doubt; see the notes after the results.", "structure": {"cell": {"a": 5.489, "b": 6.384, "c": 12.568, "beta": 94.25}, "sites": [["Mn", "2e", 0.0122, 0.25, 0.3313], ["Mn", "2e", 0.1446, 0.25, 0.8321], ["Mn", "4f", 0.3627, 0.0066, 0.1426], ["Si", "2e", 0.8456, 0.25, 0.0614], ["O", "2e", 0.1277, 0.25, 0.1121], ["O", "2e", 0.4844, 0.25, 0.7526], ["O", "2e", 0.8364, 0.25, 0.9302], ["O", "4f", 0.1065, 0.5446, 0.2807], ["O", "4f", 0.2895, 0.5357, 0.9036], ["Te", "2e", 0.7036, 0.25, 0.6414], ["Cl", "2e", 0.1478, 0.25, 0.5175], ["Cl", "2e", 0.5711, 0.25, 0.3254]], "relaxed_in": "r²SCAN+U+rVV10 (U = 1.7 eV on Mn)", "starting_structure": "a measured one from the Crystallography Open Database"}, "ground_state": {"method": "r²SCAN+U+rVV10", "program": "dft", "energy_above_hull_meV_per_atom": 0, "magnetic_order": "antiferromagnetic"}, "notes_on_the_results": {"notes": ["The anisotropy is not settled, since the spins' response to spin–orbit coupling comes out unstable. An unstable response may be the method's fault, or the calculated collinear order may be no minimum.", "The remaining notes are on the crystal's structure and ground state.", "In its magnetic order, a distortion shifts atoms by up to 0.01 Å, which is averaged out in the structure that is given."]}, "run_times": {"this_calculation": ["r²SCAN single point with force-theorem magnetic anisotropy, stopped by an error, 2 runs (60 atoms, 16 k-points, spin-polarised): 5.6 to 6.0 min each on 16 vCPUs (AMD EPYC).", "r²SCAN single point with force-theorem magnetic anisotropy, stopped by an error (60 atoms, 16 k-points, spin-polarised): 4.4 min on 32 vCPUs (AMD EPYC).", "Together these used 5.5 vCPU-hours."]}}